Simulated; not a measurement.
{"formula": "SrP5", "space_group": "P2_1", "property": "effective masses", "method": {"name": "r²SCAN without spin–orbit coupling or phonons, as the bare bands' conductivity masses, averaged over each edge's carriers at 300 K", "program": "The DFT code and BoltzTraP2 26.3.1", "known_error": "In our tests against HSE06 with spin–orbit coupling, r²SCAN's mean masses were 8% off for the electrons of 12 semiconductors and 13% off for the holes of nine, which were mostly too light."}, "notes": ["A carrier's mass is the harmonic mean over directions.", "The distance to the next band is the least at one k-point, among the states within 0.1 eV of the edge.", "Coordinates of k are in the reciprocal axes of the conventional cell."], "structure": {"cell": {"a": 5.68, "b": 16.725, "c": 6.023, "beta": 103.34}, "sites": [["Sr", "2a", 0.0559, 0, -0.0093], ["Sr", "2a", 0.4009, 0.77, 0.9748], ["P", "2a", 0.1009, 0.1333, 0.3414], ["P", "2a", 0.1502, 0.8582, 0.3345], ["P", "2a", 0.1598, 0.2574, 0.2699], ["P", "2a", 0.1969, 0.3227, 0.5922], ["P", "2a", 0.2855, 0.623, 0.6565], ["P", "2a", 0.2958, 0.4384, 0.4621], ["P", "2a", 0.322, 0.6253, 0.2986], ["P", "2a", 0.3214, 0.0797, 0.664], ["P", "2a", 0.3433, 0.9266, 0.6233], ["P", "2a", 0.3812, 0.5024, 0.7855]], "relaxed_in": "r²SCAN", "starting_structure": "a calculated one from the Open Quantum Materials Database"}, "values": {"electron_mass_mₑ": 0.6, "electron_masses_by_direction_mₑ": {"along b": 0.37, "at 8° from the normal to the bc plane": 0.77, "at 8° from c": 1.1}, "electron_density_of_states_mass_mₑ": 1.0, "effective_density_of_conduction_states_at_300_K_per_cm3": 2.5e+19, "conduction_bottom_at": "near k = (0.43, 0, −0.25)", "distance_to_the_next_conduction_band_eV": 0.53, "hole_mass_mₑ": 1.5, "hole_masses_by_direction_mₑ": {"along b": 0.72, "at 6° from [10−1]": 2.5, "at 10° from [101]": 3.9}, "hole_density_of_states_mass_mₑ": 2.8, "effective_density_of_valence_states_at_300_K_per_cm3": 1.2e+20, "valence_top_at": "near k = (0.19, 0, −0.51)", "distance_to_the_next_valence_band_eV": 0.01}, "ground_state": {"method": "r²SCAN", "program": "dft", "energy_above_hull_meV_per_atom": 55, "magnetic_order": "none"}, "notes_on_the_results": {"notes": ["The remaining notes are on the crystal's structure and ground state.", "At its size, the gap in r²SCAN is typically 20 to 40% too narrow, by our tests, and can be under half the real one."]}, "run_times": {"this_property": ["r²SCAN single point with band energies, 7 runs (24 atoms, 42 k-points): from 11 s (bands at 1 k-point) to 69 s (bands at 320 k-points) on 16 vCPUs (AMD EPYC), summing to 5.0 min.", "BoltzTraP2, band interpolation and Boltzmann transport (24 atoms, 6 bands, 750 irreducible k-points): 19 s on 4 vCPUs (AMD EPYC).", "Together these used 82 vCPU-minutes."]}}